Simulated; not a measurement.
{"formula": "NdPtSi", "space_group": "I4_1md", "property": "Bader charges", "method": {"name": "r²SCAN, with Bader's analysis of the density", "program": "our DFT code", "known_error": "In our tests on ten compounds of lanthanides with 4f in the core, our DFT code's charge on the lanthanide was 0.03 to 0.08 e higher than VASP's, and no other element's differed by more."}, "notes": ["A Bader charge is not an oxidation state: in a salt it's usually smaller, and in an alloy it also counts how the atoms share the space.", "Our own script averages the atoms' charges, and gives any maximum of the density on a bond between two like atoms of a non-metal or metalloid to those atoms.", "Electrons between the atoms, as in an electride, count as an atom's unless the density has a maximum there.", "The values leave out spin–orbit coupling.", "The remaining notes are on the crystal's structure and ground state.", "Nd is calculated as trivalent, with its 4f electrons held in the core, so their moment and levels are left out. Its PAW file is pslibrary's, regenerated with an added f projector that was set by agreement with VASP.", "The ground state's values with spin–orbit coupling are our DFT code's without it, plus the changes that VASP finds in r²SCAN, since our DFT code can't add it with our PAW files that hold 4f electrons in the core."], "values": {"mean_charges_e": {"Nd": 1.69, "Pt": -1.85, "Si": 0.16}, "mean_basin_volumes_Å3": {"Nd": 19.3, "Pt": 27.2, "Si": 17.4}}, "structure": {"cell": {"a": 4.218, "c": 14.387}, "sites": [["Nd", "4a", 0, 0, 0], ["Pt", "4a", 0, 0, 0.4119], ["Si", "4a", 0, 0, 0.5804]], "relaxed_in": "r²SCAN", "starting_structure": "a calculated one from the Materials Project"}, "ground_state": {"method": "r²SCAN", "program": "our DFT code", "energy_above_hull_meV_per_atom": 0, "magnetic_order_without_4f_moments": "none"}, "run_times": {"this_property": ["Our DFT code, r²SCAN single point with Bader charges (6 atoms, 800 k-points): 21 s on 4 vCPUs (AMD EPYC)."]}}